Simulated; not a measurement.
{"formula": "YCo2Si2", "space_group": "I4/mmm", "property": "electron–phonon coupling and superconductivity", "method": {"name": "Harmonic phonons and their coupling to the electrons by linear response in r²SCAN, without spin–orbit coupling, and then the isotropic Eliashberg equations, with an assumed μ* of 0.13, the conventional value (arXiv:cond-mat/9604124), which we take at the phonons' root mean square energy", "program": "dft", "known_error": "In our tests on 39 superconductors it gave 0.3 to 5.5 times the measured transition temperature, and typically 1.3 times, on 20 its λ was typically 1.5 times the value inferred from experiment, and a few metals that hardly superconduct, or don't, got transitions of up to 12 K."}, "notes": ["The mesh of phonons stands for a supercell 12 Å wide. The electrons' smearing of 0.4 eV, with which the phonons were calculated, can hide a weak charge-density wave. For the sums over the Fermi surface, the phonons and their coupling were interpolated onto a much denser mesh.", "A transition temperature of zero means that none was found down to 0.1 K."], "caution": "Some of these results are doubtful; see the notes after them.", "values": {"electron_phonon_coupling_lambda": 0.17, "lambda_by_the_element_that_moves": {"Y": 0.04, "Co": 0.07, "Si": 0.06}, "three_lowest_branches_share_of_lambda_percent": 28, "most_strongly_coupled_share_of_the_zone_that_gives_half_of_lambda_percent": 43, "superconducting_temperature_K": 0.0, "superconducting_temperature_at_other_mu_star_K": {"0.10": 0, "0.16": 0}, "superconducting_temperature_anisotropic_K": 0.0, "sommerfeld_coefficient_with_phonon_enhancement_mJ_per_K2_per_mol_of_formula_units": 5.8, "states_of_both_spins_at_fermi_level_per_eV_per_atom": 0.42, "plasma_energy_eV": 4.1, "root_mean_square_fermi_speed_1e6_m_per_s": 0.47, "coupling_weighted_logarithmic_mean_phonon_energy_meV": 27, "coupling_weighted_root_mean_square_phonon_energy_meV": 32, "lambda_times_mean_square_phonon_energy_meV2": 180, "phonon_energy_below_which_half_of_lambda_lies_meV": 26, "highest_phonon_energy_meV": 50}, "structure": {"cell": {"a": 3.851, "c": 9.733}, "sites": [["Y", "2a", 0, 0, 0], ["Co", "4d", 0, 0.5, 0.25], ["Si", "4e", 0, 0, 0.3704]], "relaxed_in": "r²SCAN", "starting_structure": "a calculated one from the Materials Project"}, "ground_state": {"method": "r²SCAN", "program": "dft", "energy_above_hull_meV_per_atom": 0, "magnetic_order": "none"}, "notes_on_the_results": {"notes": ["With an eighth of the points on the mesh for the Fermi surface, λ comes out within 1%. The full mesh's density of states is within 3% of the converged one. The phonons' own mesh wasn't refined. The phonons were calculated directly at none of the wavevectors that would double the primitive cell, so an instability there could be missed."]}, "run_times": {"this_property": ["r²SCAN single point, 2 runs (5 atoms): 4 s (147 k-points) and 6 s (1,200 k-points) on 4 vCPUs (Intel Xeon Platinum 8488C).", "r²SCAN relaxation (5 atoms, 512 k-points, 3 steps): 11 s on 4 vCPUs (Intel Xeon Platinum 8488C).", "r²SCAN DFPT electron–phonon coupling with its ground state, Boltzmann resistivity and Eliashberg equations (5 atoms, 9×9×9 k-mesh, 3×3×3 q-mesh, 22×22×22 fine k- and q-mesh): 10 min on 60 vCPUs (Intel Xeon).", "Together these used 10 vCPU-hours."]}}